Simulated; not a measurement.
{"formula": "La2IrZn3Ge4", "space_group": "P-4m2", "property": "electric field gradients and quadrupole couplings", "method": {"name": "r²SCAN", "program": "dft", "known_error": "These runs use's own PAW data, which differ from the ground state's."}, "notes": ["The gradients are for atoms at rest. Vzz is the tensor's principal value of largest size. A coupling is the size of eQVzz/h, for the isotope's tabulated quadrupole moment Q (Stone, IAEA, INDC(NDS)-0833, 2021). A site's number counts its element's sites in the structure's order.", "Spin–orbit coupling is left out, which can move the gradients at and beside Ir. In our tests it moved some heavy elements' by next to nothing, and Bi's in Bi₂Se₃ by over half."], "caution": "Some of these results are doubtful; see the notes after them.", "structure": {"cell": {"a": 4.349, "c": 10.264}, "sites": [["La", "2g", 0, 0.5, 0.2453], ["Ir", "1a", 0, 0, 0], ["Zn", "1b", 0.5, 0.5, 0], ["Zn", "2g", 0, 0.5, 0.6325], ["Ge", "1c", 0.5, 0.5, 0.5], ["Ge", "1d", 0, 0, 0.5], ["Ge", "2g", 0, 0.5, 0.8745]], "relaxed_in": "r²SCAN", "starting_structure": "a calculated one from the Alexandria database"}, "values": {"sites": {"La": {"Vzz_1e21_V_per_m2": -1.47, "asymmetry": 0.95, "isotope": "139La", "quadrupole_coupling_size_MHz": 7.34, "highest_NQR_line_MHz": 1.42}, "Ir": {"Vzz_1e21_V_per_m2": -4.62, "asymmetry": 0.0, "Vzz_axis": "along c", "isotope": "191Ir", "quadrupole_coupling_size_MHz": 91.2, "highest_NQR_line_MHz": 45.6}, "Zn1": {"Vzz_1e21_V_per_m2": -1.12, "asymmetry": 0.0, "isotope": "67Zn", "quadrupole_coupling_size_MHz": 3.3, "highest_NQR_line_MHz": 0.99}, "Zn2": {"Vzz_1e21_V_per_m2": -1.67, "asymmetry": 0.07, "isotope": "67Zn", "quadrupole_coupling_size_MHz": 4.94, "highest_NQR_line_MHz": 1.48}, "Ge1": {"Vzz_1e21_V_per_m2": -12.1, "asymmetry": 0.0, "isotope": "73Ge", "quadrupole_coupling_size_MHz": 57.2, "highest_NQR_line_MHz": 9.53}, "Ge2": {"Vzz_1e21_V_per_m2": -11.3, "asymmetry": 0.0, "isotope": "73Ge", "quadrupole_coupling_size_MHz": 53.6, "highest_NQR_line_MHz": 8.93}, "Ge3": {"Vzz_1e21_V_per_m2": -5.07, "asymmetry": 0.01, "isotope": "73Ge", "quadrupole_coupling_size_MHz": 24.0, "highest_NQR_line_MHz": 4.01}}}, "ground_state": {"method": "r²SCAN", "program": "dft", "energy_above_hull_meV_per_atom": 97, "magnetic_order": "none"}, "notes_on_the_results": {"notes": ["By Löwdin's projections in the DFT code, Ir's d orbitals hold 8.20 electrons, and dxy + dx²−y² − (dxz + dyz)/2 − dz² is +0.09, with z along the axis of Vzz. These counts move charge from anions to cations, so they compare only between sites with like neighbours, and to about 0.03 electron. A positive imbalance makes Vzz more positive, but uneven p orbitals, which aren't counted, often outweigh it.", "The gradient at Ir is less sure than the known error says.", "At La, Zn1, Zn2, Ge1, Ge2 and Ge3, a coarser mesh of k-points may change the gradient by up to a quarter, or by 0.04 × 10²¹ V/m² where it is small.", "Where the asymmetry is near 1, Vzz's sign and axis say little."]}, "run_times": {"this_property": ["r²SCAN single point with electric field gradients (10 atoms, 2,000 k-points): 2.8 min on 4 vCPUs (Intel Xeon).", "r²SCAN single point with electric field gradients on a coarser k-mesh as a check (10 atoms, 968 k-points): 54 s on 4 vCPUs (Intel Xeon).", "r²SCAN single point (10 atoms, 432 k-points): 83 s on 4 vCPUs (Intel Xeon).", "Together these used 20 vCPU-minutes."]}}